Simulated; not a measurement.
{"material": "amorphous Ge₂₈In₁₀Te₃₄S₂₈", "family": "selector and phase-change alloys", "design": {"base": "Te", "second": "S", "second_percent": 28, "third": "Ge", "third_percent": 28, "fourth": "In", "fourth_percent": 10}, "nominal_atomic_percent": {"Ge": 28.0, "In": 10.0, "S": 28.0, "Te": 34.0}, "method": "One cell of this glass, which learned potentials quenched from the melt and DFT then relaxed. One cell's values scatter about the glass's. The melts were cooled under a load, which was chosen to bring six trial glasses near their measured densities. So fast a quench leaves more disorder than a real glass has, and the composition may really crystallise or unmix. VASP then calculated the cells in r²SCAN+rVV10 at one k-point, without spin. A cell counts as relaxed if no force is over 0.15 eV/Å. A learned potential proposes how the ions follow a strain or a field, and directions in which it slides are pinned. That can leave one cell's modulus a fifth too high. The moduli are Voigt's averages, an upper bound. Neighbours are counted within 0.4 Å of the sum of their covalent radii but not across four-membered rings, and their means are over the atoms. The mean bond length averages each kind of bond's median. The formation energy is from the elements' crystals and molecules, whose runs had their own cutoff and k-meshes, with no correction. The electrons' responses are plain r²SCAN's. The spectrum is of independent electrons on a finer mesh, with the empty bands raised by HSE06's shift. Tauc's line is fitted where α is 100,000 to 400,000 per cm. The index is at 1550 nm, from that spectrum alone. The index leaves out the defects' absorption, below the Tauc gap or under 0.25 eV in r²SCAN. A nearly gapless cell's index can be a fifth from the others'.", "check_against_measurements": {"summary": "Against measurements on chalcogenide films and glasses, this method's mean error, and its root-mean-square error in a change, were: density 3% low and 4% (32 cases, and 1 with no value); Young's modulus 14% low and 20% (32 cases); index 7% high and 11% (18 cases); dielectric constant κ 4% high and 24% (8 cases, and 2 with no value); Tauc gap 22% low and 29% (27 cases). Over amorphous materials of all sorts, they were 1% high and 2% for 50 bond lengths, and 1% high and 13% for 53 coordination numbers. Between like materials the Tauc gap did no better than predicting no change. There were too few cases to judge dielectric constant κ. No formation energy or thermal conductivity was compared.", "properties": {"density": {"bar": "met", "least_change_taken_as_resolved": "10%"}, "Young's modulus": {"bar": "missed, with an error in a change of 20%, against a bar of 13% and 44% for predicting no change", "least_change_taken_as_resolved": "22%"}, "refractive index": {"bar": "missed, with an error in a change of 11%, against a bar of 3.5% and 22% for predicting no change", "least_change_taken_as_resolved": "13%"}, "mean bond length": {"bar": "missed, with an error in a change of 2.7% among films, against a bar of 2% and 22% for predicting no change", "least_change_taken_as_resolved": "4%"}, "mean coordination number": {"bar": "missed, with an error in a change of 13% (15% among films), against a bar of 10% and 69% for predicting no change", "least_change_taken_as_resolved": "17%"}}, "failed": {"Tauc gap, between like materials": "an error in a change of 29%, against a bar of 9% and 24% for predicting no change"}}, "atoms_in_the_cell": {"Ge": 28, "In": 10, "S": 28, "Te": 34}, "density_g_per_cm3": 4.765, "youngs_modulus_gpa": 26.764, "mean_coordination": 2.9, "mean_bond_length_angstrom": 2.554, "formation_energy_ev_per_atom": -0.166, "bulk_modulus_gpa": 20.047, "shear_modulus_gpa": 10.475, "failures": [], "structure_from_the_learned_potential": {"cubic_cell_side_angstrom": 14.231, "positions_angstrom": {"Ge": [[12.347, 2.455, 7.254], [13.737, 3.657, 2.619], [4.147, 8.123, 5.255], [9.476, 11.816, 1.048], [11.551, 11.059, 6.059], [13.007, 13.08, 10.847], [7.593, 12.109, 12.345], [11.964, 4.694, 6.385], [4.072, 3.637, 11.536], [1.404, 10.94, 10.192], [9.399, 6.158, 0.19], [1.3, 4.092, 6.615], [11.034, 8.256, 4.706], [12.09, 10.189, 9.568], [7.876, 9.46, 10.866], [8.176, 13.63, 3.109], [10.491, 9.462, 1.22], [13.072, 13.43, 8.277], [1.551, 11.622, 1.538], [9.953, 7.626, 7.303], [7.251, 10.19, 7.159], [0.419, 0.585, 13.419], [13.275, 7.076, 0.592], [13.881, 7.115, 7.868], [12.227, 3.812, 13.959], [9.81, 2.436, 4.667], [2.187, 9.037, 1.92], [6.193, 8.165, 8.204]], "In": [[5.242, 12.433, 9.847], [5.306, 6.748, 0.148], [3.391, 10.595, 13.184], [3.976, 5.813, 4.025], [14.183, 3.487, 10.383], [3.13, 4.254, 0.922], [13.056, 0.112, 2.886], [7.162, 4.363, 11.788], [5.488, 13.247, 6.128], [6.412, 2.401, 8.479]], "S": [[9.272, 13.085, 13.38], [7.652, 9.962, 13.041], [6.065, 8.279, 10.454], [5.383, 5.053, 2.011], [11.65, 11.392, 11.479], [14.16, 2.803, 0.297], [11.07, 11.981, 8.064], [7.404, 6.545, 13.045], [5.69, 13.167, 12.265], [12.644, 0.658, 12.184], [12.27, 2.256, 9.434], [5.344, 4.395, 9.809], [10.327, 13.391, 2.425], [10.657, 1.301, 6.529], [11.997, 2.258, 3.233], [5.585, 2.791, 12.918], [3.604, 10.563, 10.688], [7.485, 11.708, 2.066], [0.966, 5.089, 8.655], [10.289, 4.736, 5.013], [11.628, 6.086, 8.184], [9.921, 10.342, 4.765], [12.006, 5.151, 1.567], [0.857, 12.533, 11.656], [7.9, 11.631, 10.103], [5.153, 11.171, 7.55], [3.064, 12.654, 0.247], [12.629, 9.118, 6.323]], "Te": [[12.724, 9.108, 2.553], [3.717, 7.581, 7.745], [7.775, 5.983, 7.853], [2.19, 1.927, 11.061], [11.115, 8.161, 13.307], [0.458, 1.635, 6.556], [3.096, 5.785, 12.695], [8.462, 1.35, 10.017], [10.333, 2.049, 13.912], [1.647, 6.182, 2.315], [4.317, 0.458, 8.274], [6.841, 1.274, 1.858], [2.147, 12.673, 4.063], [1.586, 1.336, 3.356], [6.986, 5.731, 5.212], [13.466, 12.698, 0.711], [12.871, 5.396, 11.99], [0.942, 11.699, 7.814], [3.691, 3.691, 5.842], [8.7, 7.851, 2.181], [0.374, 8.605, 10.769], [6.512, 9.136, 4.825], [8.231, 13.526, 5.705], [4.803, 12.887, 3.461], [9.501, 3.861, 10.478], [2.038, 9.544, 4.577], [1.0, 9.05, 13.527], [4.831, 9.336, 1.119], [3.141, 1.503, 1.029], [14.01, 5.859, 5.252], [8.625, 3.379, 1.438], [6.995, 2.867, 5.715], [13.332, 12.663, 5.09], [10.033, 8.268, 10.004]]}}, "structure_relaxed_by_dft": {"cubic_cell_side_angstrom": 14.315, "positions_angstrom": {"Ge": [[12.418, 2.527, 7.287], [13.436, 3.635, 2.801], [4.164, 8.218, 5.257], [9.542, 11.759, 1.014], [11.686, 11.157, 6.088], [13.203, 13.133, 10.952], [7.623, 12.19, 12.411], [12.082, 4.795, 6.443], [4.027, 3.671, 11.609], [1.494, 11.003, 10.238], [9.316, 6.147, 0.143], [1.38, 4.22, 6.685], [11.11, 8.338, 4.788], [12.194, 10.273, 9.601], [7.868, 9.513, 10.951], [8.321, 13.603, 3.083], [10.546, 9.398, 1.188], [13.149, 13.54, 8.401], [1.663, 11.721, 1.588], [10.025, 7.737, 7.408], [7.323, 10.264, 7.219], [0.553, 0.562, 13.624], [13.323, 6.978, 0.705], [13.982, 7.128, 8.024], [12.327, 3.733, 14.034], [9.907, 2.492, 4.598], [2.031, 9.09, 1.944], [6.229, 8.211, 8.248]], "In": [[5.301, 12.56, 9.902], [5.215, 6.778, 0.192], [3.329, 10.555, 13.266], [4.086, 5.833, 4.07], [14.224, 3.348, 10.463], [3.056, 4.242, 0.943], [13.249, 0.115, 2.836], [7.092, 4.471, 11.912], [5.598, 13.4, 6.171], [6.399, 2.641, 8.446]], "S": [[9.335, 13.096, 13.469], [7.582, 10.035, 13.118], [6.094, 8.284, 10.507], [5.373, 5.012, 1.98], [11.822, 11.457, 11.571], [14.226, 2.793, 0.491], [11.168, 12.045, 8.124], [7.327, 6.682, 13.151], [5.784, 13.353, 12.292], [12.94, 0.713, 12.213], [12.212, 2.296, 9.46], [5.267, 4.539, 9.902], [10.461, 13.266, 2.42], [10.762, 1.371, 6.452], [11.729, 2.049, 2.898], [5.548, 2.825, 12.983], [3.685, 10.614, 10.748], [7.564, 11.683, 2.08], [0.913, 5.089, 8.768], [10.553, 4.75, 4.888], [11.666, 6.154, 8.261], [10.025, 10.443, 4.817], [11.902, 5.098, 1.521], [0.991, 12.59, 11.722], [7.941, 11.678, 10.176], [5.234, 11.305, 7.61], [3.123, 12.697, 0.18], [12.733, 9.208, 6.359]], "Te": [[12.772, 9.086, 2.585], [3.757, 7.602, 7.748], [7.867, 6.01, 7.872], [2.201, 1.883, 11.17], [11.192, 8.024, 13.412], [0.495, 1.75, 6.647], [3.01, 5.8, 12.806], [8.562, 1.709, 9.928], [10.474, 1.935, 13.713], [1.629, 6.045, 2.515], [4.41, 0.547, 8.304], [6.934, 1.119, 1.802], [2.163, 12.861, 4.174], [1.593, 1.434, 3.47], [7.096, 5.817, 5.169], [13.62, 12.683, 0.716], [13.048, 5.322, 12.107], [0.951, 11.793, 7.895], [3.8, 3.706, 5.941], [8.723, 7.846, 2.178], [0.455, 8.64, 10.787], [6.557, 9.22, 4.88], [8.348, 13.517, 5.699], [4.832, 13.026, 3.528], [9.476, 4.217, 10.603], [2.047, 9.661, 4.619], [0.952, 8.997, 13.556], [4.709, 9.33, 1.214], [3.203, 1.506, 1.132], [14.134, 6.038, 5.4], [8.578, 3.249, 1.015], [6.943, 2.945, 5.611], [13.368, 12.954, 5.214], [10.066, 8.395, 10.118]]}}, "run_times": ["melt and quench on a learned NEP in LAMMPS, and an anneal on PET-MAD-S 1.6, 6 runs (100 atoms): 784 to 1,366 s each on 4 vCPUs (AMD EPYC, Intel Xeon).", "r²SCAN+rVV10 relaxation in VASP, 6 runs (100 atoms): 529 to 1,107 s each on 16 vCPUs (AMD EPYC, Intel Xeon).", "r²SCAN response to a field in VASP, 3 runs (100 atoms): 1,917 to 3,189 s each on 16 vCPUs (AMD EPYC).", "r²SCAN+rVV10 force constants in VASP, 3 runs (100 atoms): 632 to 872 s each on 16 vCPUs (AMD EPYC).", "r²SCAN+rVV10 elastic constants in VASP, 6 runs (100 atoms): 700 to 1,390 s each on 16 vCPUs (AMD EPYC, Intel Xeon).", "HSE06 levels in VASP, 4 runs (100 atoms): 151 to 210 s each on 16 vCPUs (Intel Xeon).", "r²SCAN optical spectrum in VASP, 4 runs (100 atoms): 523 to 1,260 s each on 16 vCPUs (AMD EPYC, Intel Xeon).", "r²SCAN response to a field in VASP, with no result: 76 s on 16 vCPUs (Intel Xeon)."]}